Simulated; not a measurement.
{"formula": "Cr2F5", "space_group": "C2/c", "property": "lattice thermal conductivity", "of": {"temperature_K": 300}, "method": {"name": "the phonons' Boltzmann equation with three-phonon, four-phonon and isotope scattering but none by spins, and wave-like tunnelling between branches, on forces from r²SCAN+U", "program": "The DFT code, phono3py 4.13 and FourPhonon 1.3, with our own scripts for the force constants", "known_error": "In our test of r²SCAN near 300 K on 44 crystals that are bonded in three dimensions, it lay typically 13% above single crystals' measured values and 50% above polycrystals', and one in ten was off by a factor of 2. None of those was a metal or a magnet, or held hydrogen."}, "notes": ["The conductivity is a mean over directions, for the perfect lattice as it is at 0 K, whether or not that survives to this temperature.", "The force constants were fitted to the forces in 50 randomly displaced supercells, with Born charges found by perturbation theory with PBEsol+U, on the crystal as relaxed in that, with a U of 2.8 eV on Cr.", "The forces are those of the antiferromagnetic state that was calculated, at 0 K. Heat that the spins carry is left out, and so is their scattering of phonons. That scattering would lower the lattice's part, above all where the spins are disordered. In our test at 300 K, MnF₂, MnO and MnTe, and NiO and Fe₂O₃ with a U, came out at 0.7 to 1.4 times their measured conductivities, but Cr₂O₃ at 3.4 times.", "The strongest bonds set the cubic forces' share, which says little of a loosely held atom.", "The carriers' medians are weighted by the heat that each mode carries, and that of the free path needn't be the product of the other two. These medians follow whichever modes still carry the heat, so more scattering can raise them.", "The carriers' speed along a direction is only its part that way, and the figures that name no direction are of the mean.", "Branches are counted from the lowest at each wavevector.", "The phonons' mesh has 490 wavevectors, and a listed mode's share of the heat is that of all its equivalent wavevectors together. The modes nearest Γ also stand for the longer waves that the mesh misses, so their shares, and those of the lowest frequencies, depend on the mesh. The four-phonon rates are sampled at random, so the lifetime and share of a mode that is scattered mostly that way can be far off.", "Tunnelling between branches is in the conductivity, and is left out of the shares of the heat and of the medians.", "The grains' walls are taken to scatter every phonon. The values by axis within one grain have the bulk crystal's tunnelling.", "An element's sites are numbered in the order in which the structure lists them.", "The heat capacity and the diffusivity too are the vibrations' alone.", "Wavevectors q are in the reciprocal axes of the conventional cell.", "The remaining notes are on the crystal's structure and ground state.", "In our tests on five chlorides and bromides, the gap in r²SCAN with a U was up to 1.5 eV too narrow. We have tested no fluoride, whose gap may be several eV too narrow.", "r²SCAN+U can choose the wrong magnetic order, or give one to a crystal that really has none."], "caution": "The crystal's structure or ground state is in some doubt; see the notes after the results.", "values": {"conductivity_W_per_m_K": 4.0, "conductivity_by_axis_W_per_m_K": {"a": 2.2, "b": 4.6, "c": 4.6}, "principal_conductivities_W_per_m_K": [2.2, 4.6, 5.1], "isotopically_pure_conductivity_W_per_m_K": 4.0, "conductivity_in_100_nm_grains_W_per_m_K": 3.5, "conductivity_by_axis_within_one_100_nm_grain_W_per_m_K": {"a": 2.0, "b": 4.1, "c": 4.0}, "frequency_below_which_heat_is_carried_in_100_nm_grains_cm-1": {"50%": 91, "90%": 392}, "percent_of_heat_by_the_lowest_three_branches_in_100_nm_grains": 44, "lattice_thermal_diffusivity_mm2_per_s": 1.5, "isochoric_heat_capacity_MJ_per_m3_K": 2.65, "heat_carriers": {"median_free_path_nm": 5.1, "median_speed_km_per_s": 2.7, "median_lifetime_ps": 2.2, "percent_of_heat_capacity_that_carries_half_the_heat": 3.4}, "heat_carriers_along_the_best_direction": {"median_speed_km_per_s": 2.5, "median_lifetime_ps": 2.5, "percent_of_heat_capacity_that_carries_half_the_heat": 1.7}, "heat_carriers_along_the_worst_direction": {"median_speed_km_per_s": 1.7, "median_lifetime_ps": 2.6, "percent_of_heat_capacity_that_carries_half_the_heat": 1.5}, "frequency_below_which_heat_is_carried_cm-1": {"50%": 78, "90%": 383}, "percent_of_heat_by_frequency_cm-1": {"0 to 50": 27, "50 to 100": 32, "100 to 150": 9, "150 to 200": 6, "200 to 250": 3, "250 to 300": 4, "300 to 350": 5, "350 to 400": 7, "400 to 450": 4, "over 450": 4}, "percent_of_heat_by_branch": {"1": 20, "2": 21, "3": 10, "4": 5, "5": 5, "6": 1, "7 to 42": 38}, "modes_that_carry_the_most_heat": [{"branch": 2, "at": "q = (1/5, 1/7, 0)", "equivalent_wavevectors": 4, "frequency_cm-1": 43, "speed_km_per_s": 5.0, "lifetime_ps": 6.6, "percent_of_heat": 1.6}, {"branch": 3, "at": "q = (1/5, 0, −1/7)", "equivalent_wavevectors": 2, "frequency_cm-1": 45, "speed_km_per_s": 5.4, "lifetime_ps": 8.6, "percent_of_heat": 1.5}, {"branch": 2, "at": "q = (0, 1/7, 1/7)", "equivalent_wavevectors": 4, "frequency_cm-1": 44, "speed_km_per_s": 5.1, "lifetime_ps": 6.5, "percent_of_heat": 1.5}, {"branch": 1, "at": "q = (0, 1/7, 1/7)", "equivalent_wavevectors": 4, "frequency_cm-1": 29, "speed_km_per_s": 3.1, "lifetime_ps": 17, "percent_of_heat": 1.4}, {"branch": 1, "at": "q = (0, 0, 1/7)", "equivalent_wavevectors": 2, "frequency_cm-1": 20, "speed_km_per_s": 2.6, "lifetime_ps": 38, "percent_of_heat": 1.3}, {"branch": 2, "at": "q = (0, 0, 1/7)", "equivalent_wavevectors": 2, "frequency_cm-1": 27, "speed_km_per_s": 3.4, "lifetime_ps": 22, "percent_of_heat": 1.3}, {"branch": 2, "at": "q = (1/5, 1/7, −1/7)", "equivalent_wavevectors": 4, "frequency_cm-1": 41, "speed_km_per_s": 4.3, "lifetime_ps": 7.3, "percent_of_heat": 1.3}, {"branch": 1, "at": "q = (0, 1/7, 0)", "equivalent_wavevectors": 2, "frequency_cm-1": 12, "speed_km_per_s": 1.9, "lifetime_ps": 82, "percent_of_heat": 1.2}], "heat_capacity_weighted_anharmonic_linewidth_percent_of_frequency": 3.3, "cubic_forces_at_classical_thermal_displacements_percent_of_harmonic": 19, "four_phonon_percent_of_heat_carrying_phonons_scattering": 19, "tunnelling_percent_of_conductivity": 15}, "structure": {"cell": {"a": 7.809, "b": 7.456, "c": 7.131, "beta": 120.53}, "sites": [["Cr", "4c", 0.25, 0.25, 0], ["Cr", "4d", 0.25, 0.25, 0.5], ["F", "4e", 0, 0.1842, 0.25], ["F", "8f", 0.1326, 0.2232, 0.6787], ["F", "8f", 0.1811, 0.4957, 0.4603]], "relaxed_in": "r²SCAN+U (U = 1 eV on Cr)", "starting_structure": "a measured one from the Crystallography Open Database"}, "ground_state": {"method": "r²SCAN+U", "program": "dft", "energy_above_hull_meV_per_atom": 10, "magnetic_order": "antiferromagnetic"}, "notes_on_the_results": {"notes": ["The direction of the lowest principal value lies 5° from a.", "The conductivity would be 24% higher without four-phonon scattering, and 3% lower in the relaxation-time approximation.", "Our own correction for the longest sound waves, which phono3py's mesh samples poorly, gives 8% of the conductivity.", "Tunnelling isn't calculated again for the mean values without four-phonon scattering, with one isotope of each element and in grains, but is held at 0.60 W/(m K).", "By the fitted force constants, the lowest optical mode at Γ is 45 cm⁻¹, with 100% of its kinetic energy on F (55% on F3 and 45% on F2); and the lowest mode of the waves that double the cell, at q = (1/2, 1/2, 1/2), is 52 cm⁻¹, with 84% of its kinetic energy on F (41% on F1 and 32% on F2) and 16% on Cr (16% on Cr1).", "A separate calculation of its harmonic spectrum, by frozen waves, found no imaginary mode at its own wavevectors.", "The remaining notes are on the crystal's structure and ground state.", "The lowest calculated mixture of competing phases rests on the fitted energy of Cr, with which that metal's compounds are usually off by 0.1 eV for each of its atoms, and seldom by over 0.3. Alloys and other metal-rich compounds of Cr are left out in r²SCAN+U, and one of them might lower the mixture.", "In rougher runs, whose k-points may differ, another magnetic order has nearly the lowest one's energy, and a gap in r²SCAN+U that is about 0.4 eV wider."]}, "run_times": {"this_property": ["Drawing of randomly displaced supercells: 3 s on 4 vCPUs (Intel Xeon).", "r²SCAN+U single point, 54 runs (spin-polarised): from 46 s (84 atoms, 2×2×2 k-mesh) to 7.1 min (140 atoms, 18 k-points) on 16 vCPUs, summing to 99 min.", "PBEsol+U single point, 2 runs (28 atoms, 36 k-points, spin-polarised): 10 to 30 s each on 4 vCPUs (AMD EPYC).", "PBEsol+U single point (28 atoms, 120 k-points, spin-polarised): 18 s on 16 vCPUs (AMD EPYC).", "PBEsol+U search for the lowest filling of the orbitals (28 atoms, 8 k-points, spin-polarised, light settings): 62 s on 4 vCPUs (AMD EPYC).", "PBEsol+U relaxation (28 atoms, 36 k-points, spin-polarised, 7 steps): 17 s on 16 vCPUs (AMD EPYC).", "PBEsol+U single point with band energies, 3 runs (28 atoms, 120 k-points, spin-polarised): from 27 s (bands at 50 k-points) to 34 s (bands at 77 k-points) on 16 vCPUs (AMD EPYC), summing to 88 s.", "PBEsol+U DFPT permittivity and Born charges with their ground state (28 atoms, 72 k-points, 192-point k-mesh for the field's response in a reduced basis, spin-polarised): 9.7 min on 16 vCPUs (AMD EPYC).", "phono3py and FourPhonon, phonon Boltzmann transport with three-phonon scattering and randomly sampled four-phonon processes, after a fit of force constants to given forces (14 atoms, 490 three-phonon q-points): 5.7 min on 16 vCPUs (AMD EPYC).", "Together these used 31 vCPU-hours."]}}